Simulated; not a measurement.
{"formula": "Cs2BaUSe4", "space_group": "P2/m", "property": "orbital make-up of the electronic states", "method": {"name": "r²SCAN+rVV10, with Löwdin's projections of the states", "program": "our DFT code", "known_error": "In our tests on 61 crystals, our DFT code and VASP agreed within 0.05 eV on a centre and 1 point on a share nine times in ten, but another choice of orbitals often changes a share by 10 to 60% of itself, and typically moves a centre by 0.1 eV, or by 0.3 for an early metal's d and 0.7 for a metal's p."}, "notes": ["Our DFT code projects the states on free atoms' orbitals, made orthogonal by Löwdin's method, and our own script averages over energy, so counts and shares are approximate.", "A shell's centre is the mean energy of the middle 80% of its filled states, over all its element's atoms, and its marks are the means around their 10% and 90% points. Its count includes its share of the bonds, so a formally empty shell has one too.", "Energies are from the valence-band top, and states are counted down to −12 eV, or −17 for Cs 5p, Ba 5p, U 6d and Se 4p. A shell may have gaps between its marks, so its centre is a mean and needn't be a level. Weight in a distant band can pull a mark far out, and the centre too.", "In reality the 5f states of U are much changed by spin–orbit coupling and by correlation, which are left out, so their figures are only a rough guide.", "The shares of the highest filled and the lowest empty state are means over any states that are degenerate with them. Those within 0.3 eV can differ, since a flatter band nearby can outweigh that state.", "The rest of the states lies in shells that aren't named, such as most elements' outer s, or in no orbital, as between the atoms. Most metals' empty p shells aren't projected on, so their neighbours' counts and shares take in part of that weight.", "The empty d shell of Ba is projected on for the shares, and not for the counts.", "The empty d shell of Cs isn't projected on, so the other atoms' shares take in part of that weight.", "The d shells of Ba and U are wide enough to take in part of the neighbours' states, so their weight in the filled states can be too high.", "These states are calculated without spin–orbit coupling, which would split Ba 5p, Cs 5p and Se 4p.", "The remaining notes are on the crystal's structure and ground state.", "A partly filled 5f shell has several states in r²SCAN, and a calculation can end in one that is up to 0.1 eV per atom above the lowest, with another gap and another ranking of the magnetic orders.", "The ground state's moments on uranium are the spins alone, without the orbital moments that spin–orbit coupling brings. The real moments on uranium, and their order, may be quite different, or they may vanish.", "r²SCAN puts the filled 5f levels of uranium too high and the empty ones too low, so the real gap may be much wider than r²SCAN's.", "r²SCAN+rVV10 can choose the wrong magnetic order, or give one to a crystal that really has none."], "caution": "The crystal's structure or ground state is in some doubt; see the notes after the results.", "values": {"filled_shells": {"Cs 5p": {"electrons_per_atom": 6.0, "centre_eV": -9.05, "lower_mark_eV": -9.6, "upper_mark_eV": -8.5}, "Ba 5p": {"electrons_per_atom": 6.0, "centre_eV": -12.79, "lower_mark_eV": -13.4, "upper_mark_eV": -11.6}, "U 6d": {"electrons_per_atom": 2.3, "centre_eV": null, "lower_mark_eV": null, "upper_mark_eV": -2.0}, "U 5f": {"electrons_per_atom": 2.9, "centre_eV": -0.82, "lower_mark_eV": -1.9, "upper_mark_eV": -0.2}, "Se 4p": {"electrons_per_atom": 4.9, "centre_eV": -2.09, "lower_mark_eV": -3.1, "upper_mark_eV": -1.3}}, "shares_within_0.3_eV_of_the_valence_band_top_percent": {"U 5f": 82, "Se 4p": 13, "U 6d": 2, "Ba 5d": 1, "the rest": 2}, "shares_within_0.3_eV_of_the_conduction_band_bottom_percent": {"U 5f": 77, "Se 4p": 13, "Ba 5d": 5, "the rest": 5}, "shares_of_the_highest_filled_state_percent": {"U 5f": 78, "Se 4p": 21, "the rest": 1}, "shares_of_the_lowest_empty_state_percent": {"U 5f": 82, "Ba 5d": 9, "Se 4p": 7, "the rest": 3}, "other_spins_edge_below_the_valence_band_top_eV": 0.93, "other_spins_edge_above_the_conduction_band_bottom_eV": 0.99, "top_and_bottom_have_opposite_spins": false}, "structure": {"cell": {"a": 7.911, "b": 4.467, "c": 8.66, "beta": 107.17}, "sites": [["Cs", "1a", 0, 0, 0], ["Cs", "1e", 0.5, 0.5, 0], ["Ba", "1f", 0, 0.5, 0.5], ["U", "1g", 0.5, 0, 0.5], ["Se", "2m", 0.2726, 0, 0.6945], ["Se", "2n", 0.2969, 0.5, 0.3114]], "relaxed_in": "r²SCAN+rVV10", "starting_structure": "a calculated one from the Alexandria database"}, "ground_state": {"method": "r²SCAN+rVV10", "program": "our DFT code", "energy_above_hull_meV_per_atom": 0, "magnetic_order": "ferromagnetic", "kind_of_order_is_decided_in_this_method": false}, "notes_on_the_results": {"notes": ["Part of U 6d lies far down, among the s bands, which pull its lower mark down to −12.3 eV, and can pull its centre too, which comes out at −3.86 eV, so neither is given as a value.", "The highest energy at which Cs 5p holds most of the states is −8.40 eV, and the next band begins 4.65 eV above that. The highest energy at which Ba 5p holds most of the states is −12.65 eV, with no empty range between that and the next filled states.", "The remaining notes are on the crystal's structure and ground state.", "The magnetic order is undecided, since the lowest states are too close to rank with confidence."]}, "run_times": {"this_property": ["Our DFT code, r²SCAN+rVV10 single point with density of states, 2 runs (8 atoms, 112 k-points, 728-point k-mesh for the density of states, spin-polarised): 5.9 to 8.1 min each on 16 vCPUs (Intel Xeon).", "Of these, the runs added for the analysis of the shells (methods run: r²SCAN+rVV10) used 94 vCPU-minutes.", "Of these, the runs added for the analysis of the band edges (methods run: r²SCAN+rVV10) used 2.1 vCPU-hours.", "A calculation may also rest on runs that weren't added for it."]}}